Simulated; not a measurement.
{"formula": "Na2Ca3Br8", "space_group": "C2/m", "property": "electric field gradients and quadrupole couplings", "method": {"name": "r²SCAN+rVV10", "program": "dft", "known_error": "In our tests on 74 crystals, 83 quadrupole couplings of various elements lay typically 10% from the measured ones, and within 25% four times in five, though small ones can be far off."}, "notes": ["The gradients are for atoms at rest. Vzz is the tensor's principal value of largest size. A coupling is the size of eQVzz/h, for the isotope's tabulated quadrupole moment Q (Stone, IAEA, INDC(NDS)-0833, 2021). A site's number counts its element's sites in the structure's order.", "The remaining notes are on the crystal's structure and ground state.", "The gap of a halide in r²SCAN+rVV10 is typically 25 to 35% too narrow, by our tests."], "caution": "Some of these results are doubtful; see the notes after them.", "values": {"sites": {"Na": {"Vzz_1e21_V_per_m2": 0.33, "asymmetry": 0.27, "isotope": "23Na", "quadrupole_coupling_size_MHz": 0.822, "highest_NQR_line_MHz": 0.416}, "Ca1": {"Vzz_1e21_V_per_m2": -0.4, "asymmetry": 0.08, "isotope": "43Ca", "quadrupole_coupling_size_MHz": 0.391, "highest_NQR_line_MHz": 0.084}, "Ca2": {"Vzz_1e21_V_per_m2": -0.45, "asymmetry": 0.74, "isotope": "43Ca", "quadrupole_coupling_size_MHz": 0.445, "highest_NQR_line_MHz": 0.09}, "Br1": {"Vzz_1e21_V_per_m2": 3.22, "asymmetry": 0.94, "Vzz_axis": "at 69° to its shortest bond (to Ca)", "isotope": "79Br", "quadrupole_coupling_size_MHz": 24.0, "highest_NQR_line_MHz": 13.7}, "Br2": {"Vzz_1e21_V_per_m2": -7.63, "asymmetry": 0.1, "Vzz_axis": "at 74° to its shortest bond (to Na)", "isotope": "79Br", "quadrupole_coupling_size_MHz": 56.9, "highest_NQR_line_MHz": 28.5}, "Br3": {"Vzz_1e21_V_per_m2": -7.4, "asymmetry": 0.3, "Vzz_axis": "at 75° to its shortest bond (to Ca)", "isotope": "79Br", "quadrupole_coupling_size_MHz": 55.3, "highest_NQR_line_MHz": 28.1}}}, "structure": {"cell": {"a": 13.383, "b": 8.446, "c": 7.217, "beta": 92.49}, "sites": [["Na", "4i", 0.2825, 0, 0.9769], ["Ca", "2a", 0, 0, 0], ["Ca", "4h", 0, 0.2547, 0.5], ["Br", "4i", 0.1198, 0, 0.3385], ["Br", "4i", 0.3789, 0, 0.6369], ["Br", "8j", 0.126, 0.2319, 0.8375]], "relaxed_in": "r²SCAN+rVV10", "starting_structure": "a calculated one from the Alexandria database"}, "ground_state": {"method": "r²SCAN+rVV10", "program": "dft", "energy_above_hull_meV_per_atom": 19, "magnetic_order": "none"}, "notes_on_the_results": {"notes": ["By Löwdin's projections, Br1's p orbital along the axis of Vzz holds 1.83 electrons, and the two across it 1.84 each on average; Br2's p orbital along the axis of Vzz holds 1.90 electrons, and the two across it 1.83 each on average; Br3's p orbital along the axis of Vzz holds 1.91 electrons, and the two across it 1.84 each on average. These counts move charge from anions to cations, so they compare only between sites with like neighbours, and to about 0.03 electron. In our tests an imbalance of under 0.2 electron followed the gradient poorly.", "Where the asymmetry is near 1, Vzz's sign and axis say little.", "The remaining notes are on the crystal's structure and ground state.", "The crystal's relaxation moved far from the starting structure."]}, "run_times": {"this_property": ["r²SCAN+rVV10 single point with electric field gradients (13 atoms, 96 k-points): 10 s on 16 vCPUs (AMD EPYC).", "r²SCAN+rVV10 single point (13 atoms, 96 k-points): 12 s on 16 vCPUs (Intel Xeon).", "Together these used 5.9 vCPU-minutes."]}}